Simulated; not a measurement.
{"series": "Capture at the (+2/+1) level of H_i in Hf₀.₅Zr₀.₅O₂ in hafnia's polar orthorhombic form, with Hf and Zr in alternate (001) planes, alone and with a neighbouring defect", "what_changes": "the neighbour", "about": "These values are gathered from the members' own records, and the series may have further members that aren't given here. A pair of members is compared in the methods that have both. The methods disagree on it if two put it in opposite orders, each by more than any stated margin, and it's otherwise too close to tell if one is within that margin. Signs are counted likewise. A percentage is null where the mean size is within the margin. Agreement between methods doesn't show that they're right.", "quantities": [{"quantity": "the level above the valence band, in eV", "methods_and_checks": ["DFT, in supercells of 120 to 224 sites, with the screened hybrid HSE06, r²SCAN with 1/ε∞ of exact exchange (DD-r²SCAN), the middle-range hybrid HISS and plain r²SCAN. Each has its own band edges and its own curves, along the line between the two charges' minima. A small v is a vacancy. HSE06's levels passed their lab check, missing 55 measured ones, mostly in Si, Ge and GaN, by 0.13 eV on average (10% of the gap), while HISS's and r²SCAN's failed it. HSE06's differences within a host missed by 0.14 eV, nearly their own mean size, its only three in oxides were about 0.4 eV too shallow, and no gate oxide or silicon nitride was checked."], "members": [{"member": "v_Hf–H_i", "note": "Its own record has further notes.", "HSE06": 0.68, "DD-r²SCAN": 0.96, "HISS": 1.07, "r²SCAN": 0.01}, {"member": "v_Zr–H_i", "note": "Its own record has further notes. It's outside the gap in r²SCAN.", "HSE06": 0.63, "DD-r²SCAN": 0.91, "HISS": 1.03, "r²SCAN": -0.03}, {"member": "H_i–H_i", "note": "+1 is never the stable charge. Its own record has further notes. The carrier lies on a few of the host's atoms, with much of it far from the defect. So this is probably the host's own polaron, held at most by the defect's charge and strain.", "HSE06": 5.11, "DD-r²SCAN": 5.53, "HISS": 5.87, "r²SCAN": 4.26}, {"member": "C_O–H_i", "note": "It lies on site 2 of O's 4 kinds (2 Hf and 1 Zr at a mean 2.11 Å in the crystal). +2 is never the stable charge. Its own record has further notes. In C_O–H_i(+2), C has left its site.", "HSE06": 2.37, "DD-r²SCAN": 2.77, "HISS": 2.96, "r²SCAN": 1.63}, {"member": "H_i–O_i", "note": "Its own record has further notes. ", "HSE06": 0.72, "DD-r²SCAN": 1.03, "HISS": 1.16, "r²SCAN": 0.05}, {"member": "F_O–H_i", "note": "It lies on site 1 of O's 4 kinds (1 Hf and 2 Zr at a mean 2.11 Å in the crystal). +1 is never the stable charge. Its own record has further notes.", "HSE06": 5.1, "DD-r²SCAN": 5.54, "HISS": 5.81, "r²SCAN": 4.3}, {"member": "Ti_Hf–H_i", "note": "Its own record has further notes. It's outside the gap in r²SCAN. The search for starts, in HSE06 or r²SCAN, met a state well under its own lowest Ti_Hf–H_i(+2), at this charge or another, in which the host had rearranged further or another defect had formed. That state wasn't taken as a start.", "HSE06": 0.55, "DD-r²SCAN": 0.9, "HISS": 0.98, "r²SCAN": -0.09}, {"member": "Sr_Hf–H_i", "note": "Its own record has further notes.", "DD-r²SCAN": 0.99, "HISS": 1.04, "r²SCAN": 0.03}, {"member": "La_Hf–H_i", "note": "Its own record has further notes. It's outside the gap in r²SCAN. The search for starts, in HSE06 or r²SCAN, met a state well under its own lowest La_Hf–H_i(+2), at this charge or another, in which the host had rearranged further or another defect had formed. That state wasn't taken as a start. The search for starts, in HSE06 or r²SCAN, met a state well under its own lowest La_Hf–H_i(+1), at this charge or another, in which the host had rearranged further or another defect had formed. That state wasn't taken as a start.", "HSE06": 0.47, "DD-r²SCAN": 0.83, "HISS": 0.89}, {"member": "La_Zr–H_i", "note": "Its own record has further notes. It's outside the gap in r²SCAN. The search for starts, in HSE06 or r²SCAN, met a state well under its own lowest La_Zr–H_i(+2), at this charge or another, in which the host had rearranged further or another defect had formed. That state wasn't taken as a start. The search for starts, in HSE06 or r²SCAN, met a state well under its own lowest La_Zr–H_i(+1), at this charge or another, in which the host had rearranged further or another defect had formed. That state wasn't taken as a start.", "HSE06": 0.49, "DD-r²SCAN": 0.89, "HISS": 0.97}, {"member": "Ta_Hf–H_i", "note": "+1 is never the stable charge. Its own record has further notes.", "HSE06": 4.46, "DD-r²SCAN": 4.79, "HISS": 4.97, "r²SCAN": 3.74}]}, {"quantity": "the mean of the two charges' relaxation energies, in eV", "methods_and_checks": ["DFT, in supercells of 120 to 224 sites, with the screened hybrid HSE06, r²SCAN with 1/ε∞ of exact exchange (DD-r²SCAN), the middle-range hybrid HISS and plain r²SCAN. Each has its own band edges and its own curves, along the line between the two charges' minima. A small v is a vacancy. These missed their lab check: 20 in HSE06, mostly in GaN, were too large by 0.17 eV on average (53% of their mean), as an offset and not a factor, though changes within a host were good to 28%."], "members": [{"member": "v_Hf–H_i", "note": "Its own record has further notes. HSE06's, DD-r²SCAN's and r²SCAN's rest on an extended curve.", "HSE06": 1.23, "DD-r²SCAN": 1.27, "HISS": 1.4, "r²SCAN": 0.9}, {"member": "v_Zr–H_i", "note": "Its own record has further notes. HSE06's, DD-r²SCAN's and r²SCAN's rest on an extended curve.", "HSE06": 1.23, "DD-r²SCAN": 1.27}, {"member": "H_i–H_i", "note": "+1 is never the stable charge. Its own record has further notes. The carrier lies on a few of the host's atoms, with much of it far from the defect. So this is probably the host's own polaron, held at most by the defect's charge and strain. HSE06's, DD-r²SCAN's, HISS's and r²SCAN's rest on an extended curve.", "DD-r²SCAN": 0.91, "HISS": 0.96}, {"member": "C_O–H_i", "note": "It lies on site 2 of O's 4 kinds (2 Hf and 1 Zr at a mean 2.11 Å in the crystal). +2 is never the stable charge. Its own record has further notes. In C_O–H_i(+2), C has left its site.", "HSE06": 1.1, "DD-r²SCAN": 1.13, "r²SCAN": 1.03}, {"member": "H_i–O_i", "note": "Its own record has further notes. HSE06's and r²SCAN's rest on an extended curve.", "HSE06": 1.27, "DD-r²SCAN": 1.29, "HISS": 1.46, "r²SCAN": 0.98}, {"member": "F_O–H_i", "note": "It lies on site 1 of O's 4 kinds (1 Hf and 2 Zr at a mean 2.11 Å in the crystal). +1 is never the stable charge. Its own record has further notes. HSE06's, DD-r²SCAN's, HISS's and r²SCAN's rest on an extended curve.", "HSE06": 0.94, "DD-r²SCAN": 0.99, "HISS": 0.98}, {"member": "Ti_Hf–H_i", "note": "Its own record has further notes. HSE06's, DD-r²SCAN's and r²SCAN's rest on an extended curve.", "HSE06": 1.35, "DD-r²SCAN": 1.34, "HISS": 1.42}, {"member": "Sr_Hf–H_i", "note": "Its own record has further notes. HSE06's, DD-r²SCAN's and r²SCAN's rest on an extended curve.", "HSE06": 1.34, "DD-r²SCAN": 1.38, "HISS": 1.44}, {"member": "La_Hf–H_i", "note": "Its own record has further notes. HSE06's, DD-r²SCAN's, HISS's and r²SCAN's rest on an extended curve.", "HSE06": 1.24, "DD-r²SCAN": 1.28, "HISS": 1.39}, {"member": "La_Zr–H_i", "note": "Its own record has further notes. HSE06's, DD-r²SCAN's, HISS's and r²SCAN's rest on an extended curve.", "HSE06": 1.24, "DD-r²SCAN": 1.25, "HISS": 1.4}, {"member": "Ta_Hf–H_i", "note": "+1 is never the stable charge. Its own record has further notes. r²SCAN's rests on an extended curve.", "HSE06": 0.9, "DD-r²SCAN": 0.96, "HISS": 1.03, "r²SCAN": 0.76}]}, {"quantity": "the classical barrier to capturing an electron, in eV, where the level is in the gap and the curves give one under 2.5", "methods_and_checks": ["DFT, in supercells of 120 to 224 sites, with the screened hybrid HSE06, r²SCAN with 1/ε∞ of exact exchange (DD-r²SCAN), the middle-range hybrid HISS and plain r²SCAN. Each has its own band edges and its own curves, along the line between the two charges' minima. A small v is a vacancy. These missed their lab check: half of 16 in HSE06 were 0.12 to 2.3 eV where the measured activation energy is under 0.09, so a high one doesn't show that the real capture is slow."], "members": [{"member": "v_Hf–H_i", "note": "Its own record has further notes. HSE06's is over 2.5."}, {"member": "v_Zr–H_i", "note": "Its own record has further notes. HSE06's is over 2.5."}, {"member": "H_i–H_i", "note": "+1 is never the stable charge. Its own record has further notes. The carrier lies on a few of the host's atoms, with much of it far from the defect. So this is probably the host's own polaron, held at most by the defect's charge and strain. HSE06's, DD-r²SCAN's, HISS's and r²SCAN's rest on an extended curve.", "HSE06": 0.03, "DD-r²SCAN": 0.0, "HISS": 0.01}, {"member": "C_O–H_i", "note": "It lies on site 2 of O's 4 kinds (2 Hf and 1 Zr at a mean 2.11 Å in the crystal). +2 is never the stable charge. Its own record has further notes. In C_O–H_i(+2), C has left its site."}, {"member": "H_i–O_i", "note": "Its own record has further notes. "}, {"member": "F_O–H_i", "note": "It lies on site 1 of O's 4 kinds (1 Hf and 2 Zr at a mean 2.11 Å in the crystal). +1 is never the stable charge. Its own record has further notes. HSE06's, DD-r²SCAN's, HISS's and r²SCAN's rest on an extended curve.", "HSE06": 0.03, "DD-r²SCAN": 0.0, "HISS": 0.01, "r²SCAN": 0.04}, {"member": "Ti_Hf–H_i", "note": "Its own record has further notes."}, {"member": "Sr_Hf–H_i", "note": "Its own record has further notes. DD-r²SCAN's and r²SCAN's rest on an extended curve."}, {"member": "La_Hf–H_i", "note": "Its own record has further notes. HSE06's rests on an extended curve."}, {"member": "La_Zr–H_i", "note": "Its own record has further notes. HSE06's rests on an extended curve."}, {"member": "Ta_Hf–H_i", "note": "+1 is never the stable charge. Its own record has further notes. HSE06's, DD-r²SCAN's, HISS's and r²SCAN's rest on an extended curve.", "HSE06": 0.03, "HISS": 0.08, "r²SCAN": 0.0}]}, {"quantity": "the classical barrier to capturing a hole, in eV, where the level is in the gap and the curves give one under 2.5", "methods_and_checks": ["DFT, in supercells of 120 to 224 sites, with the screened hybrid HSE06, r²SCAN with 1/ε∞ of exact exchange (DD-r²SCAN), the middle-range hybrid HISS and plain r²SCAN. Each has its own band edges and its own curves, along the line between the two charges' minima. A small v is a vacancy. These missed their lab check: half of 16 in HSE06 were 0.12 to 2.3 eV where the measured activation energy is under 0.09, so a high one doesn't show that the real capture is slow."], "members": [{"member": "v_Hf–H_i", "note": "Its own record has further notes. HSE06's, DD-r²SCAN's and r²SCAN's rest on an extended curve.", "HSE06": 0.05, "DD-r²SCAN": 0.01, "HISS": 0.01}, {"member": "v_Zr–H_i", "note": "Its own record has further notes. HSE06's and DD-r²SCAN's rest on an extended curve.", "HSE06": 0.07, "DD-r²SCAN": 0.02, "HISS": 0.02}, {"member": "H_i–H_i", "note": "+1 is never the stable charge. Its own record has further notes. The carrier lies on a few of the host's atoms, with much of it far from the defect. So this is probably the host's own polaron, held at most by the defect's charge and strain. HSE06's is over 2.5."}, {"member": "C_O–H_i", "note": "It lies on site 2 of O's 4 kinds (2 Hf and 1 Zr at a mean 2.11 Å in the crystal). +2 is never the stable charge. Its own record has further notes. In C_O–H_i(+2), C has left its site."}, {"member": "H_i–O_i", "note": "Its own record has further notes. HSE06's and r²SCAN's rest on an extended curve.", "HSE06": 0.05, "DD-r²SCAN": 0.01, "HISS": 0.01}, {"member": "F_O–H_i", "note": "It lies on site 1 of O's 4 kinds (1 Hf and 2 Zr at a mean 2.11 Å in the crystal). +1 is never the stable charge. Its own record has further notes. HSE06's is over 2.5."}, {"member": "Ti_Hf–H_i", "note": "Its own record has further notes. HSE06's and DD-r²SCAN's rest on an extended curve.", "DD-r²SCAN": 0.02, "HISS": 0.03}, {"member": "Sr_Hf–H_i", "note": "Its own record has further notes. HSE06's, DD-r²SCAN's and r²SCAN's rest on an extended curve.", "HSE06": 0.07, "DD-r²SCAN": 0.01, "HISS": 0.02}, {"member": "La_Hf–H_i", "note": "Its own record has further notes. DD-r²SCAN's and HISS's rest on an extended curve.", "DD-r²SCAN": 0.02, "HISS": 0.04}, {"member": "La_Zr–H_i", "note": "Its own record has further notes. HSE06's, DD-r²SCAN's and HISS's rest on an extended curve.", "HSE06": 0.09, "DD-r²SCAN": 0.02, "HISS": 0.03}, {"member": "Ta_Hf–H_i", "note": "+1 is never the stable charge. Its own record has further notes. HSE06's is over 2.5."}]}]}